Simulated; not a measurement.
{"formula": "RhPt2Au", "space_group": "R-3m", "property": "optical response and colour of a metal", "method": {"name": "r²SCAN", "program": "dft", "known_error": "In our tests on 21 metals, its reflectance near 633 nm missed the measured one by 4 percentage points in the median, but by 19 to 28 in copper, TiN and AuAl₂, and in an earlier test by 38 in VN."}, "notes": ["The spectrum is that of independent particles, without local fields or spin–orbit coupling. The free electrons' damping isn't calculated, but taken as 0.1 eV. The transitions between bands are smeared by 0.1 eV, and their lifetimes, which would smooth peaks and dips, are left out.", "A reflectance is a flat surface's at normal incidence, and the colour is that of its mirror reflection in daylight. They and ε are means over polarisations. The film is free-standing and has that mean ε, and the sunlight is AM1.5G. The sphere is far smaller than the wavelength, and a value for a range is a mean over photon energy.", "r²SCAN puts the filled d bands of Au too high, so any transitions from them begin too low, in a true metal by some tenths of an eV. These are the figures of the magnetic order that is given, and can change much with that order. The plasma energy and colour can be far off if the moments are false.", "The lowest plasmon is taken as the first energy at which ε₁ rises through zero with an ε₂ under 2, or under 5 if that zero is sharp.", "The remaining notes are on the crystal's structure and ground state.", "The magnetic orders were compared without spin–orbit coupling, which is strong on Rh, and can change which is lowest.", "r²SCAN can give a metal moments that are too large, or that the real one lacks, and can choose the wrong order."], "caution": "The crystal's structure or ground state is in some doubt; see the notes after the results.", "structure": {"cell": {"a": 2.794, "c": 27.654}, "sites": [["Rh", "3a", 0, 0, 0], ["Pt", "6c", 0, 0, 0.2537], ["Au", "3b", 0, 0, 0.5]], "relaxed_in": "r²SCAN", "starting_structure": "a calculated one from the Alexandria database"}, "values": {"unscreened_plasma_energy_of_free_electrons_eV": 6.7, "least_unscreened_plasma_energy_over_polarisations_eV": 5.83, "polarisation_of_plasmon_and_onset": "across c", "lowest_plasmon_eV": null, "interband_onset_eV": null, "reflectance_percent": {"450 nm": 65, "550 nm": 70, "633 nm": 73, "650 nm": 73}, "permittivity_at_633_nm": {"ε1": -19, "ε2": 24}, "interband_ε2": {"0.5 eV": 100, "0.75 eV": 78, "1 eV": 57, "1.25 eV": 36, "1.5 eV": 31, "2 eV": 22, "3 eV": 13, "5 eV": 4.9}, "plasmonic_quality_−ε1/ε2_at_633_nm": 0.77, "colour_CIELAB": {"L*": 87, "a*": 0, "b*": 5, "C*": 5}, "sunlight_absorbed_by_an_opaque_piece_percent": 25, "daylight_through_a_10_nm_film_percent": 19, "width_of_hyperbolic_range_eV": 0.0, "absorption_of_a_small_sphere_in_water_um2_per_um3": {"400 to 700 nm": 13, "700 to 1350 nm": 2.7}, "mean_interband_ε2_from_800_to_2500_nm": 57}, "ground_state": {"method": "r²SCAN", "program": "dft", "energy_above_hull_meV_per_atom": 48, "magnetic_order": "ferromagnetic", "kind_of_order_is_decided_in_this_method": false}, "notes_on_the_results": {"notes": ["The free electrons' plasma energy is 6.70 eV (7.1 across c and 5.8 along c). The plasmon is given for light polarised across c, where the crystal conducts best. That polarisation's ε₁ first rises through zero at 6.36 eV, but with an ε₂ of 4.3 that is too damped to count as a plasmon. With such a loss a zero counts only if its width is under a fifth of its energy, and this one's width is more than that energy. That polarisation has no plasmon up to 24 eV.", "For light polarised across c, the ε₂ of the transitions between bands is already over 1 at 0.3 eV, the lowest energy that is looked at, so no onset is given.", "The absorption of a small sphere of it in water has no strong, clear peak between 0.5 and 5 eV, but rises to 107 μm² per μm³ by 5 eV. The sphere's plasmon needs ε₁ near −3.5 and a small ε₂.", "From 6.36 eV to 6.60 eV, ε₁ is negative for one polarisation and positive for another. But to count as hyperbolic it has to be larger in size than ε₂ in both, and no such range is 0.05 eV wide. Within that stretch it comes nearest at 6.45 eV, where ε is 0.06 + 4.3i across c and −0.06 + 4.2i along c.", "The remaining notes are on the crystal's structure and ground state.", "The magnetic order is undecided, since the lowest states are too close to rank with confidence."]}, "run_times": {"this_property": ["r²SCAN single point with independent-particle optics (4 atoms, 3,456 k-points, 75 bands, k·p interpolation between the k-points, spin-polarised): 55 s on 16 vCPUs (AMD EPYC)."]}}